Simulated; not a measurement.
{"formula": "Ba2GeTe2Se2", "space_group": "P2_1/m", "property": "point defect", "of": {"defect": "Ba vacancy", "site": ["Ba", "2e", 0.2292, 0.25, 0.5568]}, "method": {"name": "r²SCAN+rVV10 supercell at one k-point, searched from several starting structures in PBEsol, corrected for its size, and set against HSE06's band edges", "program": "VASP 6.6.1, with our DFT code for the band edges and the permittivity, and pydefect 0.10.1 for the correction", "known_error": "This sort of defect wasn't checked systematically, but donors' levels deeper than 0.1 eV were 0.4 eV from measured ones on average, and anion vacancies' 0.6 eV, and localised holes were up to 0.8 eV too deep; formation energies were 0.5 eV off for Schottky and Frenkel pairs, nearly all in halides, and a like calculation of neutral oxygen vacancies was 0.8 eV off."}, "notes": ["Charges from +2 to −2 were calculated, in a supercell of 56 atoms whose images lie 12.3 Å apart. There, at one mean-value k-point, away from Γ, VASP relaxed 37 defect structures with PBEsol, and then, with r²SCAN+rVV10, the best at each charge that the defect held. A relaxation stops, often at its first step in the second functional, once it is predicted to gain under 4 meV more in the first or 8 meV in the second, and that gain is counted. One that runs out of steps may have up to 50 meV left. The size correction (after Kumagai and Oba) uses a static permittivity of 11.3 to 14.1 by axis. Of two sites it is on the one that is lowest at a charge of −2, by 0.26 eV in PBEsol. Its other charges were started only there, and on another site its levels may differ.", "The remaining notes are on the crystal's structure and ground state.", "Without spin–orbit coupling, a narrow gap in r²SCAN+rVV10 of a compound of Sb, Te, Hg or Tl can be too wide as well as too narrow.", "With spin–orbit coupling a gap in r²SCAN+rVV10 is usually too narrow, so it needn't be nearer the real one than the gap without."], "caution": "Some of these results are doubtful; see the notes after them.", "structure": {"cell": {"a": 7.429, "b": 7.211, "c": 9.296, "beta": 108.36}, "sites": [["Ba", "2e", 0.219, 0.25, 0.0546], ["Ba", "2e", 0.2292, 0.25, 0.5568], ["Ge", "2e", 0.7856, 0.25, 0.1989], ["Te", "2e", 0.6062, 0.25, 0.3955], ["Te", "2e", 0.6144, 0.25, 0.9112], ["Se", "4f", 0.0039, 0.0041, 0.7458]], "relaxed_in": "r²SCAN+rVV10", "starting_structure": "a calculated one from the Materials Project"}, "values": {"host_band_gap_eV": 1.55, "stable_charges": [0, -1, -2], "transition_levels": [{"charges": "0/-1", "above_valence_band_eV": null, "below_conduction_band_eV": null}, {"charges": "-1/-2", "above_valence_band_eV": 0.6, "below_conduction_band_eV": 0.95}], "formation_energy_with_fermi_level_at_valence_band_top_eV": {"+2": 1.98, "0": 1.95, "-1": 2.02, "-2": 2.62}, "formation_energy_with_fermi_level_in_mid_gap_eV": 1.07, "growth_for_these_energies": {"favours_the_defect": "most", "chemical_potentials_from_elements_at_0_K_eV": {"Ba": -4.48}, "in_equilibrium_with": ["elemental Te", "solid Ba₂Ge₂Te₅ from the Materials Project", "solid Ba₂GeTeSe₃ from our own calculations"]}, "opposite_growth": {"chemical_potentials_from_elements_at_0_K_eV": {"Ba": -3.93}, "in_equilibrium_with": ["elemental Ge", "solid BaTe from the Materials Project", "solid BaSe from the Materials Project"], "adds_to_formation_energy_eV": 0.55}, "unpaired_electrons": {"0": 0, "-1": 1, "-2": 0}}, "ground_state": {"method": "r²SCAN+rVV10", "program": "our DFT code", "energy_above_hull_meV_per_atom": 0, "magnetic_order": "none"}, "notes_on_the_results": {"notes": ["Aligned by the mean electrostatic potential, HSE06's valence-band top lies 0.24 eV below r²SCAN+rVV10's, and its conduction-band bottom 0.19 eV above r²SCAN+rVV10's, whose gap is 1.11 eV with the supercell's settings. These values leave out spin–orbit coupling, which narrows the ground state's gap by 0.11 eV. Unless it is said below, a deep level stays put while those edges move, so its depth changes by that edge's shift.", "The level (0/−1) isn't settled, since if the localised hole comes out too deep, it comes out too near the valence band. The crossing (0/−2) doesn't depend on that, and lies 0.34 eV above the valence-band top. At the level (−1/−2) the hole is localised on a single Te (one with 5 Ba and 1 Ge neighbours), though it is at the point of spreading. Its energy is taken from the orbital that it empties, in the distorted cell with that orbital filled, since r²SCAN would spread it out, and moves with the valence-band top from r²SCAN to HSE06. In our tests holes that spread this far over their neighbours came out 0.2 to 0.3 eV too deep in a cell of the usual size. No positive state was found to be stable in the gap (though the crossing (+2/0) lies only 0.01 eV inside the valence band).", "At a charge of −2, its 4 nearest Se (at first 3.30 to 3.35 Å away) move by under 0.05 Å on average, its 4 nearest Te (at first 3.57 to 3.79 Å away) move by up to 0.2 Å outwards and 0.1 Å inwards, and its nearest Ge (at first 3.88 Å away) moves about 0.05 Å inwards. At a charge of 0, one Te atom nearby moves 1.8 Å towards the site, and then has 1 Ge at 2.64 Å, 1 Te at 3.05 Å and 1 Ba at 3.51 Å, and 3 atoms have between them formed 2 Te–Te bonds of 3.05 to 3.31 Å. At a charge of −1 the defect has the localised hole. 31% of its orbital is on one Te, with 37% in all on four more Te, up to 4.4 Å away. The first Te's bond to Ge, of 2.59 Å, lengthens by 0.04 Å, and its 5 bonds to Ba, of 3.55 to 4.27 Å, change by between −0.01 and +0.17 Å.", "At a charge of +2 it or the atoms near it can rearrange, but the best such structure that was found misses being stable by 0.03 eV where it comes nearest: one Te atom nearby moves 3.1 Å, into the empty site, and then has 2 Se at 2.75 Å and 2 Te at 3.21 to 3.27 Å.", "The following capture's numbers are only for information, and aren't settled, since the carrier is loosely trapped, and in GaN such a one's emission came out 0.8 eV too low. At a charge of −1 the defect can capture an electron from the conduction-band bottom, which frees 0.95 eV. The atoms then move, by 4.3 amu^½ Å in mass-weighted distance, and give 0.29 eV to phonons, so the emission peaks at 0.66 eV. Of that relaxation, 0.16 eV is the correction for the cell's size, mostly for the ions' polarisation beyond it. The motion and its forces are only those within the cell. By the forces that set off that motion, the phonons' mean energy is 14 meV, and so the Huang–Rhys factor is 21. That makes the band 0.15 eV wide at half its height in the cold, and 0.29 eV at 300 K. The two states' parabolas cross 0.37 eV up, which is the classical barrier to capture without light. Any error in HSE06's gap passes into these energies.", "At a charge of +2 and 0 at least one starting structure didn't settle, or rearranged the whole cell, and is left out. At a charge of 0 or above, the vacancy's holes can bond the anions around it in many ways. So further starting structures brought those anions together, or moved one towards the empty site. The most promising new structures, if any, were also relaxed in r²SCAN+rVV10, and count where it finds them clearly lower. A still lower one isn't ruled out.", "These numbers aren't settled, and are only for information. Counted from the valence-band top, the runs put the level (0/−1) at 0.07 eV.", "With the Fermi level less than 0.24 eV below the conduction-band bottom its energy is below zero, so it would form until it had pushed the Fermi level back.", "The charge −1 is stable by only 0.27 eV, which is within this method's error, so it may not be stable at all. Only the nearest neighbours are listed, so longer bonds may be left out."]}, "run_times": {"this_property": ["Our DFT code, r²SCAN single point (14 atoms, 24 k-points): 16 s on 4 vCPUs (AMD EPYC).", "Our DFT code, r²SCAN single point (14 atoms, 90 k-points): 15 s on 16 vCPUs (AMD EPYC).", "Our DFT code, r²SCAN single point with band energies (14 atoms, 24 k-points, bands at 75 k-points): 16 s on 16 vCPUs (AMD EPYC).", "Our DFT code, r²SCAN single point with band energies (14 atoms, 24 k-points, bands at 22 k-points): 26 s on 4 vCPUs (AMD EPYC).", "Our DFT code, HSE06 single point with band energies (14 atoms, 36 k-points, bands at 3 k-points): 3.2 min on 32 vCPUs (AMD EPYC).", "Our DFT code, r²SCAN single point with band energies (14 atoms, 40 k-points, bands at 4 k-points): 19 s on 4 vCPUs (AMD EPYC).", "Our DFT code, r²SCAN DFPT Γ-point phonons, permittivity and Born charges with their ground state (14 atoms, 60 k-points, further k-points of its own for the field's response): 3.7 min on 16 vCPUs (AMD EPYC).", "pydefect, finite-size charge corrections, 35 runs: 2 to 3 s each on 4 vCPUs, summing to 83 s.", "Its runs, timed or not, include those on the perfect crystal, and any on an element, but not those behind its hull of competing phases."]}}